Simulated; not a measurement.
{"formula": "Mg3Sb2", "space_group": "P-3m1", "property": "an insulator's gap by self-consistent GW, with excitons in the screening", "method": {"name": "QSGW with the vertex, starting from the crystal as relaxed in r²SCAN+rVV10", "program": "VASP 6.6.1; our DFT code", "as_run": ["QSGW with the vertex, by VASP on top of our DFT code's G₀W₀, on the structure that r²SCAN+rVV10 relaxed in our DFT code, without spin–orbit coupling or phonons. Starting from HSE06, the levels and orbitals are iterated in both G and the screening, first plainly and then with the attraction between electrons and holes in the screening."], "by_quantity": ["band gap, least direct gap: QSGW with the vertex"], "in_general": "Quasiparticle self-consistent GW, with a vertex that adds the attraction between electrons and holes to its screening, and so removes most of plain QSGW's excess. A like method missed measured gaps by 0.3 eV on average over 101 crystals (Großmann and colleagues, 2025). Spin–orbit coupling and phonons, which both narrow gaps, are left out. Our DFT code calculates the first step and VASP the further cycles. Our own scripts extrapolate the first step in plane waves and k-points, add the cycles' change, corrected for their coarse mesh, and interpolate onto denser bands."}, "notes": ["QSGW with the vertex, by VASP on top of our DFT code's G₀W₀, on the structure that r²SCAN+rVV10 relaxed in our DFT code, without spin–orbit coupling or phonons. Starting from HSE06, the levels and orbitals are iterated in both G and the screening, first plainly and then with the attraction between electrons and holes in the screening.", "The attraction between electrons and holes makes the electrons screen more strongly, and that is what narrows the gap.", "Spin–orbit coupling on Sb can narrow the gap by tenths of an eV or more where its p or d states form a band edge, above all a degenerate one."], "values": {"band_gap_by_QSGW_with_the_vertex_in_eV": 0.96, "least_direct_gap_by_QSGW_with_the_vertex_in_eV": 2.08}, "structure": {"cell": {"a": 4.554, "c": 7.216}, "sites": [["Mg", "1a", 0, 0, 0], ["Mg", "2d", "1/3", "2/3", 0.3666], ["Sb", "2d", "1/3", "2/3", 0.7721]], "relaxed_in": "r²SCAN+rVV10", "starting_structure": "a measured one from the Crystallography Open Database"}, "notes_on_the_results": {"notes": ["Band gap by QSGW with the vertex: 0.96 eV, indirect, from Γ to a point near k = (0.44, 0, 0.33). The least direct gap is 2.08 eV, at Γ. In r²SCAN+rVV10 the conduction-band bottom lies elsewhere, at K. Here k is in the reciprocal axes of the conventional cell.", "Between the two edge states HSE06 gives a gap of 0.62 eV, one step of GW from it gives 0.97, QSGW gives 1.09 and QSGW with the vertex gives 0.96."], "on_the_method": {"caveats": ["The vertex's step is from 9 k-points, with 8 filled bands and 138 empty ones. The numerical error is about ±0.13 eV, its largest part from the first step's extrapolations."], "uncertainty_of_the_calculation": {"band gap": "0.13 eV"}}}, "run_times": {"this_calculation": ["Our DFT code, G₀W₀@HSE06 quasiparticle energies with their ground state (5 atoms, 48 k-points, 324 bands, 100 eV screening cutoff): 2.7 min on 4 vCPUs (AMD EPYC).", "Our DFT code, G₀W₀@HSE06 quasiparticle energies with their ground state (5 atoms, 108 k-points, 324 bands, 100 eV screening cutoff): 3.0 min on 16 vCPUs (AMD EPYC).", "Our DFT code, G₀W₀@r²SCAN quasiparticle energies with their ground state, 4 runs (5 atoms, 9 k-points): from 8 s (324 bands, 100 eV screening cutoff) to 2.7 min (1,270 bands, 260 eV screening cutoff) on 4 vCPUs (AMD EPYC), summing to 3.8 min.", "Our DFT code, r²SCAN+rVV10 single point with band energies, 2 runs (5 atoms, 240 k-points): 3 s (bands at 2 k-points) and 5 s (bands at 25 k-points) on 4 vCPUs (AMD EPYC)."]}}